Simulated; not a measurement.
{"formula": "Y4SbTe7", "space_group": "P-4m2", "property": "relaxed structure and formation energy", "method": {"name": "r²SCAN+rVV10", "program": "dft"}, "notes": ["A learned potential took the relaxation's first steps, and DFT finished it. No distortion of lower symmetry was looked for, except any that an order of spins or orbitals brings, so the crystal may be unstable against one.", "The values with spin–orbit coupling rest on a further run, with no atom moved. All the others leave it out.", "The hull is built from a list of measured and predicted phases of these elements, in the same method. Most of those were relaxed by a learned potential and then loosely by DFT, which in a few left the potential's cell as it was.", "In our tests the cohesive energies of 22 transition metals missed by 0.4 eV per atom on average, and a compound carries its elements' errors in proportion.", "The states at the Fermi level are averaged over about 0.1 eV.", "A label such as Y1 counts that element's sites, in the structure's order.", "The formation energy is relative to hcp Y (ferromagnetic in r²SCAN+rVV10, unlike the real metal; the moments lower that metal by about 40 meV per Y atom), rhombohedral Sb and trigonal Te.", "Our list of phases has no other structure of this formula, so none was compared."], "values": {"formation_energy_eV_per_atom": -1.361, "energy_above_hull_meV_per_atom": 61, "cohesive_energy_eV_per_atom": 4.5, "band_gap_eV": 0.0, "states_at_fermi_level_per_eV_per_atom": 0.14, "unenhanced_sommerfeld_coefficient_mJ_per_K2_per_mol_of_atoms": 0.33, "density_g_per_cm3": 6.62, "volume_Å3_per_atom": 28.66, "magnetic_order": "none", "formation_energy_with_spin_orbit_eV_per_atom": -1.355, "band_gap_with_spin_orbit_eV": 0.0, "states_at_fermi_level_with_spin_orbit_per_eV_per_atom": 0.14, "dimensions_of_bonding": 3, "is_polar": false, "nearest_neighbours_Å": {"Sb–Te": 3.1, "Te–Te": 3.1, "Y–Te": 3.17}, "neighbours": {"Y1": "7 Te (1 at 3.19, 4 at 3.23 and 2 at 3.30 Å) and 2 Sb at 3.30 Å", "Y2": "9 Te (1 at 3.17, 4 at 3.22 and 4 at 3.27 Å)", "Sb": "4 Te at 3.10 Å and 4 Y at 3.30 Å", "Te1": "4 Sb at 3.10 Å and 4 Y at 3.30 Å", "Te2 and Te3": "4 Te at 3.10 Å and 4 Y at 3.27 Å", "Te4 and Te5": "5 Y at 3.17 to 3.23 Å"}, "lowest_mixture_of_other_formulas": [{"formula": "Y2Te3", "space_group": "Fddd", "share_of_atoms": 0.833, "formation_energy_eV_per_atom": -1.685, "structure_is_from": "the Materials Project"}, {"formula": "Sb8Te9", "space_group": "R-3m", "share_of_atoms": 0.157, "formation_energy_eV_per_atom": -0.115}, {"formula": "Sb", "share_of_atoms": 0.009}], "energy_above_that_mixture_meV_per_atom": 61}, "structure": {"cell": {"a": 4.38, "c": 17.93}, "sites": [["Y", "2g", 0, 0.5, 0.1377], ["Y", "2g", 0, 0.5, 0.6352], ["Sb", "1a", 0, 0, 0], ["Te", "1b", 0.5, 0.5, 0], ["Te", "1c", 0.5, 0.5, 0.5], ["Te", "1d", 0, 0, 0.5], ["Te", "2g", 0, 0.5, 0.3153], ["Te", "2g", 0, 0.5, 0.8121]], "relaxed_in": "r²SCAN+rVV10", "before_relaxation": {"source": "a guess, made by putting other elements into another crystal's structure, and relaxing or resizing it with learned potentials", "space_group": "P-4m2", "cell": {"a": 4.397, "c": 18.032}, "sites": [["Y", "2g", 0, 0.5, 0.1372], ["Y", "2g", 0, 0.5, 0.6356], ["Sb", "1a", 0, 0, 0], ["Te", "1b", 0.5, 0.5, 0], ["Te", "1c", 0.5, 0.5, 0.5], ["Te", "1d", 0, 0, 0.5], ["Te", "2g", 0, 0.5, 0.3145], ["Te", "2g", 0, 0.5, 0.8126]]}}, "notes_on_the_results": {"notes": ["Through its 7 Te, Y1 shares faces with 2 Y, edges with 6 Y and 2 Sb, and corners with 8 Y and 4 Sb. Through its 9 Te, Y2 shares faces with 4 Y, edges with 8 Y, and corners with 4 Y. Through its 4 Te, Sb shares edges with 4 Y and 4 Sb, and corners with 8 Y and 4 Sb (Sb–Te–Sb 180°).", "The relaxed crystal is itself among the listed phases, one built by analogy with a form of La₄SbTe₇.", "No lower state came from starting with parallel spins."], "on_the_method": {"known_error": "On compounds with a large volume per atom in our tests, it missed measured formation enthalpies by 0.06 eV per atom and volumes by 1.7% on average. Its competing phases and elements may have used any of our builds. Put on one zero, their energies agreed within 0.13 meV per atom in nine of ten, but about one magnetic run in fifty ended in another state."}}, "run_times": {"relaxation_and_ground_state": ["The learned potential PET-MAD, first guess at the structure, which DFT may not use (12 atoms): 10 s on 4 vCPUs (Intel Xeon).", "r²SCAN+rVV10 single point, 5 runs (12 atoms): from 10 s (98 k-points, light settings) to 59 s (32 k-points, spin-polarised) on 4 vCPUs, summing to 2.1 min.", "r²SCAN+rVV10 relaxation (12 atoms, 128 k-points, 5 steps): 18 s on 16 vCPUs (AMD EPYC).", "r²SCAN+rVV10 single point with band energies (12 atoms, 243 k-points, bands at 100 k-points): 22 s on 16 vCPUs (AMD EPYC).", "r²SCAN+rVV10 single point with density of states (12 atoms, 50 k-points, 400-point k-mesh for the density of states): 19 s on 16 vCPUs (Intel Xeon).", "r²SCAN+rVV10+SOC single point with density of states (12 atoms, 50 k-points, 400-point k-mesh for the density of states): 58 s on 16 vCPUs (Intel Xeon).", "Together these used 40 vCPU-minutes."]}}